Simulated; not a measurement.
{"formula": "Sr2ScSbO6", "space_group": "I4/m", "property": "band gap under pressure", "method": {"name": "r²SCAN, from cells of slightly less and more volume with the shape and atoms relaxed, at 0 K", "program": "dft", "known_error": "In our tests of r²SCAN on nine mostly stiff crystals without moments, the gap's dE/d ln V was on average 1.0 eV from the measured one and its dE/dP 7 meV per GPa, though a soft crystal's error per GPa can be many times that."}, "notes": ["The slopes leave out spin–orbit coupling, which can change them.", "The remaining notes are on the crystal's structure and ground state.", "The gap in r²SCAN is typically 20 to 30% too narrow, by our tests."], "caution": "Some of these results are doubtful; see the notes after them.", "values": {"gap_slope_with_pressure_meV_per_GPa": 51.7, "gap_slope_with_log_volume_eV": -8.15, "least_direct_gap_slope_with_log_volume_eV": -8.11, "hydrostatic_bulk_modulus_GPa": 158}, "structure": {"cell": {"a": 5.662, "c": 8.126}, "sites": [["Sr", "4d", 0, 0.5, 0.25], ["Sc", "2a", 0, 0, 0], ["Sb", "2b", 0, 0, 0.5], ["O", "4e", 0, 0, 0.2562], ["O", "8h", 0.2138, 0.2997, 0]], "relaxed_in": "r²SCAN", "starting_structure": "a calculated one from the Open Quantum Materials Database"}, "ground_state": {"method": "r²SCAN", "program": "dft", "energy_above_hull_meV_per_atom": 0, "band_gap_eV": 4.49, "band_gap_with_spin_orbit_eV": 4.49, "magnetic_order": "none"}, "notes_on_the_results": {"notes": ["With 2% less and more volume (steps of 0.02 in ln V), and the shape and atoms relaxed, the pressure changes by +3.29 and −3.02 GPa, which is a bulk modulus of 158 GPa. Each 1% of volume changes a by 0.36% and c by 0.28%.", "The r²SCAN gap changes by +163 meV when squeezed and by −163 meV when stretched, so dE/d ln V is −8.15 eV and dE/dP is 51.7 meV per GPa.", "The least direct gap changes by +163 meV when squeezed and by −162 meV when stretched, so its dE/d ln V is −8.11 eV and its dE/dP is 51.4 meV per GPa.", "Its elastic constants didn't settle whether the structure is mechanically stable, and these results are for it with its symmetry kept."]}, "run_times": {"this_property": ["r²SCAN relaxation in a fixed cell, 5 runs (10 atoms, 300 k-points): from 3 s (1 step) to 12 s (3 steps) on 16 vCPUs, summing to 37 s.", "r²SCAN single point with band energies, 3 runs (10 atoms, 4×4×4 k-mesh, bands at 45 k-points): 9 to 10 s each on 4 vCPUs (Intel Xeon), summing to 29 s.", "Together these used 12 vCPU-minutes."]}}